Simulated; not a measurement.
{"formula": "La6NiGa2", "space_group": "P-62m", "property": "surface energy and work function", "of": {"face": "(1 0 -1 0)", "termination": "half a plane of La2Ni, with La at 1.78 Å beneath it as cut"}, "method": {"name": "r²SCAN on a slab", "program": "dft", "known_error": "In our r²SCAN tests, work functions were 0.2 eV too low on average and up to 0.7 (37 faces of 16 crystals), and five elements' mean surface energies within 21% of measurement; compounds' are untested."}, "notes": ["The slab has no spin, so any moment that Ni would take up at the face is left out.", "The surface stress is rough: in our test on one face of a metal, it went from 0.8 to 1.9 N/m with the mesh and the thickness.", "The cut leaves half of one plane on each side, and a face that ends in a whole plane can have very different values.", "The slab is bare and stoichiometric. A learned potential (PET-OMat) chose its cut and starting positions, from which r²SCAN relaxed it. A reconstruction may have been missed, and no other thickness was tried."], "structure": {"cell": {"a": 8.653, "c": 3.986}, "sites": [["La", "3f", 0.4148, 0, 0], ["La", "3g", 0.7628, 0, 0.5], ["Ni", "1a", 0, 0, 0], ["Ga", "2d", "1/3", "2/3", 0.5]], "relaxed_in": "r²SCAN", "starting_structure": "a calculated one from the Alexandria database", "slab": {"atoms": 36, "thickness_A": 15.0, "surface_cell": {"a": 3.99, "b": 17.31, "gamma": 90.0}}}, "values": {"surface_energy_J_per_m2": 0.88, "work_function_eV": 2.99, "tensile_surface_stress_averaged_over_directions_N_per_m": 0.6, "outer_atoms_move_out_from_slab_middle_A": {"La": {"least": -0.3, "greatest": 0.27}, "Ni": -0.59}}, "ground_state": {"method": "r²SCAN", "program": "dft", "energy_above_hull_meV_per_atom": 42, "magnetic_order": "none"}, "notes_on_the_results": {"notes": ["The cut breaks 17.4 La–La (3.56 to 3.70 Å), 11.6 La–Ni (2.86 to 3.59 Å) and 8.7 La–Ga (3.28 to 3.38 Å) bonds per nm², for the two new faces together.", "Another cut of this face gives 0.86 J/m²."]}, "run_times": {"this_property": ["The learned potential PET-OMat, first guess at the structure, which DFT may not use (9 atoms): 12 s on 4 vCPUs (AMD EPYC).", "The learned potential PET-OMat, screening and relaxations of candidate slabs, 3 runs (at most 112 atoms): from 23 s (1 face) to 4.4 min (9 faces) on 16 vCPUs (AMD EPYC), summing to 5.5 min.", "r²SCAN relaxation in a fixed cell, 5 runs (cell with vacuum): from 38 s (18 atoms, 50 k-points, 7 steps) to 3.2 min (36 atoms, 30 k-points, 7 steps) on 16 vCPUs, summing to 9.8 min.", "r²SCAN single point, 6 runs: from 51 s (27 atoms, 49 k-points, cell with vacuum) to 2.6 min (36 atoms, 56 k-points, cell with vacuum) on 16 vCPUs (Intel Xeon), summing to 9.0 min.", "r²SCAN single point, 3 runs (9 atoms): from 75 s (833 k-points) to 3.9 min (882 k-points) on 4 vCPUs (Intel Xeon), summing to 8.9 min.", "Together these used 7.1 vCPU-hours.", "These runs were for 5 cuts of its faces together."]}}